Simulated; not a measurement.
{"formula": "Hg6Si2O7", "space_group": "C2/m", "property": "relaxed structure and formation energy", "method": {"name": "r²SCAN", "program": "dft", "known_error": "On oxides and halides in our tests, it missed measured formation enthalpies by 0.07 eV per atom and volumes by 1% on average. Its competing phases and elements may have used any of our builds. Put on one zero, their energies agreed within 0.13 meV per atom in nine of ten, but about one magnetic run in fifty ended in another state."}, "notes": ["A learned potential took the relaxation's first steps, and DFT finished it. No distortion of lower symmetry was looked for, except any that an order of spins or orbitals brings, so the crystal may be unstable against one.", "The values with spin–orbit coupling rest on a further run, with no atom moved. All the others leave it out.", "The hull is built from a list of measured and predicted phases of these elements, in the same method. Most of those were relaxed by a learned potential and then loosely by DFT, which in a few left the potential's cell as it was.", "A label such as Hg1 counts that element's sites, in the structure's order.", "Our list of phases has no other structure of this formula, so none was compared.", "The gap in r²SCAN is typically 20 to 30% too narrow, by our tests."], "values": {"formation_energy_eV_per_atom": -1.407, "energy_above_hull_meV_per_atom": 0, "cohesive_energy_eV_per_atom": 3.54, "band_gap_eV": 1.83, "gap_is_direct": false, "least_direct_gap_eV": 2.12, "density_g_per_cm3": 8.9, "volume_Å3_per_atom": 17.06, "magnetic_order": "none", "formation_energy_with_spin_orbit_eV_per_atom": -1.408, "band_gap_with_spin_orbit_eV": 1.84, "least_direct_gap_with_spin_orbit_eV": 2.13, "dimensions_of_bonding": 3, "is_polar": false, "nearest_neighbours_Å": {"Si–O": 1.62, "Hg–O": 2.13}, "neighbours": {"Hg1": "3 O (1 at 2.13 and 2 at 2.79 Å) and 1 Hg at 2.56 Å [HgO₃, with angles of 76 and 124°]", "Hg2": "3 O (1 at 2.15, 1 at 2.53 and 1 at 2.62 Å) and 1 Hg at 2.55 Å [HgO₃, with angles of 77, 80 and 102°]", "Si": "4 O (1 at 1.62, 2 at 1.63 and 1 at 1.65 Å) [SiO₄ tetrahedron]", "O1": "2 Si at 1.62 Å (180° apart)", "O2": "1 Si at 1.65 Å and 3 Hg (1 at 2.13 and 2 at 2.62 Å)", "O3": "1 Si at 1.63 Å and 3 Hg (1 at 2.15, 1 at 2.53 and 1 at 2.79 Å)"}, "shortest_distances_of_other_pairs_Å": {"Si–Si": 3.24, "Hg–Si": 3.26}, "lowest_mixture_of_other_formulas": [{"formula": "HgO", "space_group": "Pnma", "share_of_atoms": 0.4, "formation_energy_eV_per_atom": -0.403, "structure_is_from": "the Materials Project"}, {"formula": "SiO2", "space_group": "P3_221", "share_of_atoms": 0.4, "formation_energy_eV_per_atom": -3.021, "structure_is_from": "the Materials Project"}, {"formula": "Hg", "share_of_atoms": 0.2}], "energy_above_that_mixture_meV_per_atom": -37}, "measured": ["Measured at an unlisted temperature: a = 11.755 Å, b = 7.678 Å, c = 5.991 Å and β = 111.73° (Angel et al., American Mineralogist 75, 1192, 1990; COD 9001301). The relaxed volume is 1.9% larger. In the measured cell, the relaxed fractional coordinates put every atom within 0.12 Å of its measured place.", "Measured: density 9.4 g/cm³ (edgarbaileyite, directly measured).", "Measured: density 9.13 g/cm³ (edgarbaileyite, X-ray density).", "Measured: volume 16.74 Å³/atom (diffraction)."], "structure": {"cell": {"a": 11.818, "b": 7.634, "c": 6.1, "beta": 111.57}, "sites": [["Hg", "4i", 0.3853, 0, 0.9528], ["Hg", "8j", 0.116, 0.26, 0.5831], ["Si", "4i", 0.1474, 0, 0.1031], ["O", "2a", 0, 0, 0], ["O", "4i", 0.1944, 0, 0.8805], ["O", "8j", 0.1937, 0.1766, 0.262]], "relaxed_in": "r²SCAN", "before_relaxation": {"source": "a measured one from the Crystallography Open Database", "space_group": "C2/m", "cell": {"a": 11.755, "b": 7.678, "c": 5.991, "beta": 111.73}, "sites": [["Hg", "4i", 0.386, 0, 0.951], ["Hg", "8j", 0.1155, 0.2577, 0.5789], ["Si", "4i", 0.1491, 0, 0.105], ["O", "2a", 0, 0, 0], ["O", "4i", 0.197, 0, 0.887], ["O", "8j", 0.189, 0.168, 0.272]]}}, "notes_on_the_results": {"notes": ["Through its 3 O, each Hg shares edges with 2 Hg, and corners with 2 Hg (Hg–O–Hg 89 to 99°) and 3 Si. Through its 4 O, Si shares corners with 9 Hg and 1 Si (Si–O–Si 180°).", "The strongest bonds, judged by their lengths, form layers, but the longer bonds between those, of which the shortest is Hg–O at 2.53 Å, add up to enough for the network to count as three-dimensional. They wouldn't if all were about 0.1 Å longer, so calling it three-dimensional says little about how firmly the layers hold.", "The formation energy is relative to solid Hg, diamond Si and O₂ molecules.", "The relaxed crystal is itself among the listed phases, one from the Materials Project, and the Materials Project or the COD lists a sample in its space group.", "No moments survive from a start with parallel spins.", "The band gap is indirect, from the zone-boundary point k = (0.5, 0.5, 0) to a point near k = (0.56, 0, 0.17). The least direct gap lies at a point near k = (0.6, 0, 0.08). Here k is in the reciprocal axes of the conventional cell."]}, "run_times": {"relaxation_and_ground_state": ["r²SCAN single point, 2 runs (15 atoms): 13 s (36 k-points, spin-polarised) and 25 s (30 k-points) on 4 vCPUs.", "r²SCAN relaxation (15 atoms, 36 k-points, 8 steps): 31 s on 4 vCPUs (Intel Xeon Platinum 8375C).", "r²SCAN relaxation (15 atoms, 150 k-points, 2 steps): 22 s on 16 vCPUs (Intel Xeon).", "r²SCAN single point with band energies, 2 runs (15 atoms, 36 k-points): 8 s (bands at 23 k-points) and 14 s (bands at 85 k-points) on 4 vCPUs (AMD EPYC 9R45).", "r²SCAN single point with band energies (15 atoms, 36 k-points, bands at 47 k-points): 5 s on 16 vCPUs (AMD EPYC).", "r²SCAN+SOC single point with band energies (15 atoms, 30 k-points, bands at 12 k-points): 10 s on 16 vCPUs (Intel Xeon).", "Together these used 16 vCPU-minutes."]}}